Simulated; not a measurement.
{"formula": "SbI2Cl", "space_group": "Imm2", "property": "effective masses", "method": {"name": "r²SCAN+rVV10 without spin–orbit coupling or phonons, as the bare bands' conductivity masses, averaged over each edge's carriers at 300 K", "program": "The DFT code and BoltzTraP2 26.3.1", "known_error": "In our tests against HSE06 with spin–orbit coupling, r²SCAN's mean masses were 8% off for the electrons of 12 semiconductors and 13% off for the holes of nine, which were mostly too light."}, "notes": ["A carrier's mass is the harmonic mean over directions.", "The distance to the next band is the least at one k-point, among the states within 0.1 eV of the edge.", "Spin–orbit coupling on its heavy atoms can change the masses markedly.", "Coordinates of k are in the reciprocal axes of the conventional cell.", "The remaining notes are on the crystal's structure and ground state.", "The gap of a halide in r²SCAN+rVV10 is typically 25 to 35% too narrow, by our tests.", "With spin–orbit coupling a gap in r²SCAN+rVV10 is usually too narrow, so it needn't be nearer the real one than the gap without."], "caution": "The crystal's structure or ground state is in some doubt; see the notes after the results.", "values": {"electron_mass_mₑ": 0.4, "electron_masses_by_direction_mₑ": {"along c": 0.15, "along a": 1.6, "along b": 12}, "electron_density_of_states_mass_mₑ": 1.5, "effective_density_of_conduction_states_at_300_K_per_cm3": 4.4e+19, "conduction_bottom_at": "zone-boundary point k = (0.5, 0, 0.5)", "distance_to_the_next_conduction_band_eV": 1.22, "hole_mass_mₑ": 1.0, "hole_masses_by_direction_mₑ": {"along a": 0.55, "along b": 1.7, "along c": 1.7}, "hole_density_of_states_mass_mₑ": 3.9, "effective_density_of_valence_states_at_300_K_per_cm3": 1.9e+20, "valence_top_at": "near k = (0.22, 0, 0)", "distance_to_the_next_valence_band_eV": 0.53}, "structure": {"cell": {"a": 4.266, "b": 12.964, "c": 5.57}, "sites": [["Sb", "2a", 0, 0, 0], ["I", "4d", 0, 0.3343, 0.4892], ["Cl", "2a", 0, 0, 0.4309]], "relaxed_in": "r²SCAN+rVV10", "starting_structure": "a calculated one from the Alexandria database"}, "ground_state": {"method": "r²SCAN+rVV10", "program": "dft", "energy_above_hull_meV_per_atom": 39, "magnetic_order": "none"}, "notes_on_the_results": {"notes": ["The remaining notes are on the crystal's structure and ground state.", "The crystal's relaxation moved far from the starting structure.", "The crystal's relaxation began in space group Cm with 4 atoms in the primitive cell, and ended within 0.03 Å of the higher symmetry of space group Imm2."]}, "run_times": {"this_property": ["r²SCAN+rVV10 single point with band energies, 2 runs (4 atoms, 64 k-points): 8 s (bands at 1 k-point) and 18 s (bands at 94 k-points) on 4 vCPUs (Intel Xeon).", "r²SCAN+rVV10 single point with band energies, 4 runs (4 atoms, 64 k-points): from 9 s (bands at 260 k-points) to 15 s (bands at 285 k-points) on 16 vCPUs (Intel Xeon), summing to 47 s.", "BoltzTraP2, band interpolation and Boltzmann transport (4 atoms, 3 bands, 599 irreducible k-points): 6 s on 4 vCPUs (AMD EPYC).", "Together these used 15 vCPU-minutes."]}}